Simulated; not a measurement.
{"formula": "Rb2CdU3S8", "space_group": "R3m", "property": "orbital make-up of the electronic states", "method": {"name": "r²SCAN+rVV10, with Löwdin's projections of the states", "program": "our DFT code", "known_error": "In our tests on 61 crystals, our DFT code and VASP agreed within 0.05 eV on a centre and 1 point on a share nine times in ten, but another choice of orbitals often changes a share by 10 to 60% of itself, and typically moves a centre by 0.1 eV, or by 0.3 for an early metal's d and 0.7 for a metal's p."}, "notes": ["Our DFT code projects the states on free atoms' orbitals, made orthogonal by Löwdin's method, and our own script averages over energy, so counts and shares are approximate.", "A shell's centre is the mean energy of the middle 80% of its filled states, over all its element's atoms, and its marks are the means around their 10% and 90% points. Its count includes its share of the bonds, so a formally empty shell has one too.", "In our tests against measurement (in arXiv:1505.05245 and arXiv:2007.11150), r²SCAN put the d states of Zn and Cd 1.6 to 3.2 eV too high.", "Energies are from the valence-band top, and states are counted down to −12 eV, or −17 for Rb 4p, Cd 4d, U 6d and S 3p. A shell may have gaps between its marks, so its centre is a mean and needn't be a level. Weight in a distant band can pull a mark far out, and the centre too.", "In reality the 5f states of U are much changed by spin–orbit coupling and by correlation, which are left out, so their figures are only a rough guide.", "The shares of the highest filled and the lowest empty state are means over any states that are degenerate with them. Those within 0.3 eV can differ, since a flatter band nearby can outweigh that state.", "The rest of the states lies in shells that aren't named, such as most elements' outer s, or in no orbital, as between the atoms. Most metals' empty p shells aren't projected on, so their neighbours' counts and shares take in part of that weight.", "The d shell of U is wide enough to take in part of the neighbours' states, so its weight in the filled states can be too high.", "These states are calculated without spin–orbit coupling, which would split Rb 4p.", "The remaining notes are on the crystal's structure and ground state.", "A partly filled 5f shell has several states in r²SCAN, and a calculation can end in one that is up to 0.1 eV per atom above the lowest, with another gap and another ranking of the magnetic orders.", "The ground state's moments on uranium are the spins alone, without the orbital moments that spin–orbit coupling brings. The real moments on uranium, and their order, may be quite different, or they may vanish.", "r²SCAN puts the filled 5f levels of uranium too high and the empty ones too low, so the real gap may be much wider than r²SCAN's.", "r²SCAN+rVV10 can choose the wrong magnetic order, or give one to a crystal that really has none."], "caution": "The crystal's structure or ground state is in some doubt; see the notes after the results.", "values": {"filled_shells": {"Rb 4p": {"electrons_per_atom": 6.0, "centre_eV": -11.52, "lower_mark_eV": -11.9, "upper_mark_eV": -11.3}, "Cd 4d": {"electrons_per_atom": 10.0, "centre_eV": -8.85, "lower_mark_eV": -8.9, "upper_mark_eV": -8.8}, "U 6d": {"electrons_per_atom": 2.3, "centre_eV": null, "lower_mark_eV": null, "upper_mark_eV": -2.5}, "U 5f": {"electrons_per_atom": 2.9, "centre_eV": -0.99, "lower_mark_eV": -2.8, "upper_mark_eV": -0.1}, "S 3p": {"electrons_per_atom": 4.6, "centre_eV": -2.93, "lower_mark_eV": -4.2, "upper_mark_eV": -2.0}}, "shares_within_0.3_eV_of_the_valence_band_top_percent": {"U 5f": 87, "U 6d": 6, "S 3p": 5, "the rest": 2}, "shares_within_0.3_eV_of_the_conduction_band_bottom_percent": {"U 5f": 78, "U 6d": 11, "S 3p": 8, "the rest": 3}, "shares_of_the_highest_filled_state_percent": {"U 5f": 71, "U 6d": 17, "S 3p": 9, "the rest": 3}, "shares_of_the_lowest_empty_state_percent": {"U 5f": 87, "U 6d": 7, "S 3p": 3, "the rest": 3}, "other_spins_edge_below_the_valence_band_top_eV": 1.62, "other_spins_edge_above_the_conduction_band_bottom_eV": 0.84, "top_and_bottom_have_opposite_spins": false}, "structure": {"cell": {"a": 7.997, "c": 24.281}, "sites": [["Rb", "3a", 0, 0, 0], ["Rb", "3a", 0, 0, 0.3499], ["Cd", "3a", 0, 0, 0.5105], ["U", "9b", 0.1653, 0.8347, 0.8315], ["S", "3a", 0, 0, 0.2215], ["S", "3a", 0, 0, 0.7722], ["S", "9b", 0.163, 0.837, 0.1064], ["S", "9b", 0.1728, 0.8272, 0.5602]], "relaxed_in": "r²SCAN+rVV10", "starting_structure": "a calculated one from the Alexandria database"}, "ground_state": {"method": "r²SCAN+rVV10", "program": "our DFT code", "energy_above_hull_meV_per_atom": 51, "magnetic_order": "ferromagnetic", "kind_of_order_is_decided_in_this_method": false}, "notes_on_the_results": {"notes": ["Part of U 6d lies far down, among the s bands, which pull its lower mark down to −12.9 eV, and can pull its centre too, which comes out at −5.05 eV, so neither is given as a value.", "The highest energy at which Rb 4p holds most of the states is −11.19 eV, and the next band begins 2.30 eV above that.", "The remaining notes are on the crystal's structure and ground state.", "The magnetic order is undecided, since the lowest states are too close to rank with confidence."]}, "run_times": {"this_property": ["Our DFT code, r²SCAN+rVV10 single point with density of states (14 atoms, 5×5×5 k-mesh, 9×9×9 k-mesh for the density of states, spin-polarised): 4.7 min on 16 vCPUs (Intel Xeon)."]}}